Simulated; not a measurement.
{"formula": "Y6CoZn5", "space_group": "Immm", "property": "orbital make-up of the electronic states", "method": {"name": "r²SCAN, with Löwdin's projections of the states", "program": "our DFT code", "known_error": "In our tests on 61 crystals, our DFT code and VASP agreed within 0.05 eV on a centre and 1 point on a share nine times in ten, but another choice of orbitals often changes a share by 10 to 60% of itself, and typically moves a centre by 0.1 eV, or by 0.3 for an early metal's d and 0.7 for a metal's p."}, "notes": ["Our DFT code projects the states on free atoms' orbitals, made orthogonal by Löwdin's method, and our own script averages over energy, so counts and shares are approximate.", "A shell's centre is the mean energy of the middle 80% of its filled states, over all its element's atoms, and its marks are the means around their 10% and 90% points. Its count includes its share of the bonds, so a formally empty shell has one too.", "In our tests against measurement (in arXiv:1505.05245 and arXiv:2007.11150), r²SCAN put the d states of Zn and Cd 1.6 to 3.2 eV too high.", "Energies are from the Fermi level, and states are counted down to −12 eV, or −17 for Y 4d and Zn 3d. A shell may have gaps between its marks, so its centre is a mean and needn't be a level. Weight in a distant band can pull a mark far out, and the centre too.", "Densities of states are of both spins, and are converged to about 5%, except beside narrow peaks and in dips. Those at the Fermi level are averaged over about 0.1 eV, so beside a steep edge they take in its tail.", "The rest of the states lies in shells that aren't named, such as most elements' outer s, or in no orbital, as between the atoms. Most metals' empty p shells aren't projected on, so their neighbours' counts and shares take in part of that weight.", "The d shell of Y is wide enough to take in part of the neighbours' states, so its weight in the filled states and at the Fermi level can be too high.", "The remaining notes are on the crystal's structure and ground state.", "r²SCAN puts the magnetic metals Cr, Fe and Co too low in energy beside many of their compounds, so one that has been made can seem unstable, most of all where that element is among its competing phases.", "r²SCAN can give a metal moments that are too large, or that the real one lacks, and can choose the wrong order."], "values": {"filled_shells": {"Y 4d": {"electrons_per_atom": 2.5, "centre_eV": -1.73, "lower_mark_eV": -4.5, "upper_mark_eV": -0.3}, "Co 3d": {"electrons_per_atom": 7.8, "centre_eV": -1.97, "lower_mark_eV": -3.0, "upper_mark_eV": -1.0}, "Zn 3d": {"electrons_per_atom": 9.9, "centre_eV": -7.21, "lower_mark_eV": -7.3, "upper_mark_eV": -7.1}}, "states_at_the_fermi_level_per_eV_per_atom": 0.7, "mean_states_per_eV_per_atom_in_ranges_from_the_fermi_level": {"−1.5 to 0 eV": 0.81, "−0.3 to 0 eV": 0.63, "0 to 0.3 eV": 0.71, "0 to 1.5 eV": 0.59}, "shares_at_the_fermi_level_percent": {"Y 4d": 69, "Co 3d": 2, "Zn 3d": 1, "the rest": 28}, "states_at_the_fermi_level_per_eV_per_atom_of_its_element": {"Y 4d": 0.96, "Co 3d": 0.2, "Zn 3d": 0.015}}, "structure": {"cell": {"a": 4.998, "b": 7.089, "c": 14.979}, "sites": [["Y", "4g", 0, 0.2415, 0], ["Y", "8l", 0, 0.2546, 0.337], ["Co", "2b", 0, 0.5, 0.5], ["Zn", "2c", 0.5, 0.5, 0], ["Zn", "4i", 0, 0, 0.1691], ["Zn", "4j", 0.5, 0, 0.3331]], "relaxed_in": "r²SCAN", "starting_structure": "a calculated one from the Alexandria database"}, "ground_state": {"method": "r²SCAN", "program": "our DFT code", "energy_above_hull_meV_per_atom": 1, "magnetic_order": "ferrimagnetic"}, "notes_on_the_results": {"notes": ["Within 1.5 eV of the Fermi level the density of states, per eV and atom and averaged over about 0.1 eV, is highest (1.12) at −1.20 eV. It stays above half of that from −1.78 to +0.68 eV, which reaches beyond those 1.5 eV. Within 1.5 eV of the Fermi level it is lowest (0.33) at +0.95 eV."]}, "run_times": {"this_property": ["Our DFT code, r²SCAN single point with density of states (12 atoms, 8×8×8 k-mesh, 14×14×14 k-mesh for the density of states, spin-polarised): 2.3 min on 16 vCPUs (AMD EPYC)."]}}